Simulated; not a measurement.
{"material": "Ti₂Pd on O-terminated diamond(001)", "family": "contacts to diamond", "design": {"semiconductor": "diamond", "face": "(001)", "contact": "Ti2Pd", "termination": "O"}, "name": "Ti₂Pd on O-terminated diamond(001)", "semiconductor": "diamond", "semiconductor_face": "(001)", "contact": "Ti2Pd", "contact_structure": "relaxed from COD 1522585", "contact_space_group": "I4/mmm", "spin": "none, so any magnetic order is left out", "terminating_element": "O", "segregated_element": null, "method": "Periodic cells of alternating semiconductor and contact, each with two interfaces and its own orientation of the contact, which takes the strain. The learned potential PET-MAD chose each cell's endings and arrangement. Our DFT code then relaxed all but the semiconductor's middle in r²SCAN (PAW, 480 eV). A barrier joins r²SCAN's Fermi level to the bulk's HSE06 band edges through the electrostatic potential in that middle, with spin–orbit coupling in the valence edge. It and the interface energy are means of the cell's two interfaces. The interface energy is against the bulk semiconductor and the strained contact, whose strain energy is the learned potential's, at the chemical potentials given, which are in the middle of any range that is left free, and against the pure element for any added atoms. That with no reservoir has each cell at the potentials that favour it least, of those that the two crystals allow. A relaxation has settled once its forces are under 0.12 eV/Å and the next step promises under 0.03 eV, or once they are under 0.35 eV/Å and two steps have gained under 0.03 eV.", "check_against_measurements": {"summary": "This method failed its comparison with measurements on such contacts. Against published hole barriers of 38 contacts on bare or terminated diamond, it was 0.62 eV off (root mean square), and 0.31 eV too high on average. The difference between two contacts or terminations was 0.66 eV off, which ties with the 0.67 eV of predicting none. Compounds and interface energies are unchecked. That comparison came before terminated faces were made to keep their order, and a rerun of most of those cases was no better. The calculated gap is 5.30 eV, against a measured 5.47 (as quoted by Baumann and Nemanich, Journal of Applied Physics 83, 2072, 1998). So these values are this method's, and aren't known to be a real contact's.", "properties": {}}, "notes": ["with one cell, the barrier is that of the arrangement found, and another search could give a different one", "the interface energy includes the added atoms' binding, against their own gas or crystal, so it can be negative", "every interface is clean and at 0 K; the search lets the outer 3 to 4 Å of each crystal mix, which for a reactive metal can take up most or all of the contact, as that may be only 11 Å thick", "the search is short and can miss the lowest arrangement, and the barriers have no image lowering or band bending", "the k-mesh is shifted to leave out the zone's centre, so states at a band's very edge aren't sampled; a negative barrier means that the Fermi level lies in the band, and its size is rough", "VASP supplied the band edges' small steps from the k-mesh to the true extrema, and the spin–orbit shift", "each face has one terminating atom for each of its outer atoms, and the search favoured arrangements that keep that layer on it under the contact"], "electron_barrier_eV": 2.95, "hole_barrier_eV": 2.35, "hse06_band_gap_eV": 5.3, "interface_energy_J_per_m2": -5.21, "interface_energy_with_no_reservoir_J_per_m2": -5.21, "values_are": "means over the cells", "cells_without_a_result": 0, "barrier_standard_error_eV": 0.52, "barrier_standard_error_is": "from the 0.52 eV by which such a contact's cells usually scatter", "chemical_potentials_against_the_elements_eV": {"C": 0.0, "Ti": -0.35, "Pd": -0.7}, "cells": [{"contact_face": "(001)", "contact_strains_percent": [2.7, 2.7], "area_angstrom2": 50.7, "formula": "C144O16Pd15Ti30", "electron_barrier_eV": 2.95, "hole_barrier_eV": 2.35, "interface_energy_J_per_m2": -5.21, "rough_electron_barriers_at_the_semiconductors_upper_and_lower_faces_from_the_field_in_its_middle_eV": [3.01, 2.88], "k_mesh": [4, 4, 1], "largest_force_eV_per_angstrom": 0.289, "relaxation_settled": true, "thickest_mixed_layer_angstrom": 0.0, "contact_atoms": 45, "contact_atoms_over_3.6_angstrom_from_the_semiconductors": 35, "structure_from_the_learned_potential": {"lattice_angstrom": [[5.035, 5.035, 0.0], [-5.035, 5.035, 0.0], [0.482, -2.006, 33.142]], "species": ["Ti", "Ti", "Ti", "Ti", "Ti", "Pd", "Pd", "Pd", "Pd", "Pd", "Ti", "Ti", "Ti", "Ti", "Ti", "O", "O", "O", "O", "O", "O", "O", "O", "C", "C", "C", "C", "C", "C", "C", "C", "C", "C", "C", "C", "C", "C", "C", "C", "C", "C", "C", "C", "C", "C", "C", "C", "C", "C", "C", "C", "C", "C", "C", "C", "C", "C", "C", "C", "C", "C", "C", "C", "C", "C", "C", "C", "C", "C", "C", "C", "C", "C", "C", "C", "C", "C", "C", "C", "C", "C", "C", "C", "C", "C", "C", "C", "C", "C", "C", "C", "C", "C", "C", "C", "C", "C", "C", "C", "C", "C", "C", "C", "C", "C", "C", "C", "C", "C", "C", "C", "C", "C", "C", "C", "C", "C", "C", "C", "C", "C", "C", "C", "C", "C", "C", "C", "C", "C", "C", "C", "C", "C", "C", "C", "C", "C", "C", "C", "C", "C", "C", "C", "C", "C", "C", "C", "C", "C", "C", "C", "C", "C", "C", "C", "C", "C", "C", "C", "C", "C", "C", "C", "C", "C", "C", "C", "O", "O", "O", "O", "O", "O", "O", "O", "Ti", "Ti", "Ti", "Ti", "Ti", "Pd", "Pd", "Pd", "Pd", "Pd", "Ti", "Ti", "Ti", "Ti", "Ti", "Ti", "Ti", "Ti", "Ti", "Ti", "Pd", "Pd", "Pd", "Pd", "Pd", "Ti", "Ti", "Ti", "Ti", "Ti"], "cartesian_positions_angstrom": [[-1.793, 6.337, -13.812], [4.245, 4.304, -13.8], [-2.763, 3.325, -13.793], [1.315, 5.289, -13.774], [0.233, 2.332, -13.76], [0.272, 7.259, -12.472], [-3.868, 5.321, -12.398], [-0.75, 4.423, -12.384], [2.361, 3.228, -12.364], [3.289, 6.446, -12.332], [-2.403, 3.597, -10.49], [-0.169, 8.821, -10.462], [-2.504, 6.391, -10.319], [-0.151, 1.377, -10.153], [0.182, 6.081, -10.11], [-3.778, 4.96, -9.366], [1.225, 7.634, -9.328], [-1.309, 4.99, -9.295], [3.817, 4.994, -9.275], [-1.19, 7.494, -9.249], [1.304, 4.981, -9.239], [-1.312, 2.565, -9.213], [1.254, 2.41, -9.208], [-3.779, 4.591, -7.952], [1.267, 4.567, -7.947], [1.252, 8.007, -7.949], [3.782, 4.583, -7.947], [1.254, 2.935, -7.928], [-1.27, 4.597, -7.922], [-1.257, 7.979, -7.919], [-1.263, 2.979, -7.908], [0.0, 9.998, -7.138], [-0.002, 4.948, -7.132], [2.521, 4.947, -7.136], [-2.528, 4.967, -7.135], [2.514, 2.591, -7.121], [-2.526, 2.603, -7.128], [0.001, 7.637, -7.123], [-0.004, 2.596, -7.109], [2.502, 6.291, -6.314], [-0.001, 6.29, -6.314], [-2.508, 6.296, -6.306], [-0.004, 1.258, -6.297], [0.003, 8.82, -6.15], [-2.533, 3.784, -6.144], [2.526, 3.777, -6.148], [0.005, 3.776, -6.141], [-1.254, 6.288, -5.375], [1.248, 6.292, -5.383], [3.764, 6.295, -5.39], [-3.768, 6.292, -5.385], [1.252, 8.816, -5.29], [-1.26, 3.776, -5.3], [3.778, 3.783, -5.291], [1.265, 3.776, -5.289], [1.256, 2.506, -4.446], [-1.256, 7.548, -4.448], [-1.258, 2.509, -4.451], [1.259, 5.044, -4.445], [3.78, 5.052, -4.448], [1.258, 7.547, -4.447], [-1.26, 5.035, -4.447], [-3.779, 5.046, -4.445], [0.0, 0.0, -3.561], [0.0, 2.518, -3.561], [-2.518, 2.518, -3.561], [-2.518, 5.036, -3.561], [2.518, 2.518, -3.561], [2.518, 5.036, -3.561], [0.0, 5.036, -3.561], [0.0, 7.553, -3.561], [0.0, 1.259, -2.67], [0.0, 3.777, -2.67], [-2.518, 3.777, -2.67], [-2.518, 6.294, -2.67], [2.518, 3.777, -2.67], [2.518, 6.294, -2.67], [0.0, 6.294, -2.67], [0.0, 8.812, -2.67], [-3.777, 3.777, -1.78], [1.259, 1.259, -1.78], [-1.259, 1.259, -1.78], [-1.259, 3.777, -1.78], [-1.259, 6.294, -1.78], [3.777, 3.777, -1.78], [1.259, 3.777, -1.78], [1.259, 6.294, -1.78], [-3.777, 5.036, -0.89], [1.259, 2.518, -0.89], [-1.259, 2.518, -0.89], [-1.259, 5.036, -0.89], [-1.259, 7.553, -0.89], [3.777, 5.036, -0.89], [1.259, 5.036, -0.89], [1.259, 7.553, -0.89], [-2.518, 2.518, 0.0], [-2.518, 5.036, 0.0], [0.0, 0.0, 0.0], [0.0, 2.518, 0.0], [0.0, 5.036, 0.0], [0.0, 7.553, 0.0], [2.518, 2.518, 0.0], [2.518, 5.036, 0.0], [-2.518, 3.777, 0.89], [-2.518, 6.294, 0.89], [0.0, 1.259, 0.89], [0.0, 3.777, 0.89], [0.0, 6.294, 0.89], [0.0, 8.812, 0.89], [2.518, 3.777, 0.89], [2.518, 6.294, 0.89], [-1.259, 1.259, 1.78], [-1.259, 3.777, 1.78], [-3.777, 3.777, 1.78], [1.259, 1.259, 1.78], [1.259, 3.777, 1.78], [1.259, 6.294, 1.78], [-1.259, 6.294, 1.78], [3.777, 3.777, 1.78], [-1.259, 2.518, 2.67], [-1.259, 5.036, 2.67], [-3.777, 5.036, 2.67], [1.259, 2.518, 2.67], [1.259, 5.036, 2.67], [1.259, 7.553, 2.67], [-1.259, 7.553, 2.67], [3.777, 5.036, 2.67], [0.0, 0.0, 3.561], [0.0, 2.518, 3.561], [-2.518, 2.518, 3.561], [-2.518, 5.036, 3.561], [2.518, 2.518, 3.561], [2.518, 5.036, 3.561], [0.0, 5.036, 3.561], [0.0, 7.553, 3.561], [0.004, 6.288, 4.403], [-2.534, 6.288, 4.409], [-0.002, 1.261, 4.417], [2.537, 6.291, 4.426], [-0.005, 8.812, 4.475], [-2.516, 3.778, 4.487], [2.514, 3.786, 4.482], [0.005, 3.784, 4.497], [-1.271, 6.287, 5.231], [1.274, 6.3, 5.262], [1.222, 1.253, 5.292], [-1.216, 1.25, 5.312], [3.758, 3.762, 5.384], [-3.768, 3.765, 5.39], [1.264, 3.802, 5.421], [-1.257, 3.791, 5.416], [-1.253, 7.467, 6.17], [-3.784, 5.068, 6.229], [1.263, 7.49, 6.232], [1.277, 2.474, 6.237], [-1.274, 5.136, 6.25], [3.759, 5.051, 6.262], [-1.241, 2.478, 6.258], [1.251, 5.144, 6.275], [-0.01, 7.15, 6.974], [-2.479, 7.135, 7.022], [-2.545, 5.49, 7.042], [2.536, 7.141, 7.059], [2.501, 5.486, 7.076], [-0.033, 5.616, 7.064], [-0.013, 0.021, 7.126], [0.044, 2.439, 7.146], [0.002, 1.217, 7.89], [0.137, 3.356, 8.13], [0.029, 9.227, 8.214], [-2.265, 7.577, 8.32], [-2.64, 5.086, 8.363], [-2.473, 2.544, 8.386], [2.461, 5.1, 8.411], [-0.158, 5.554, 8.506], [-0.338, 7.48, 9.063], [-1.287, 4.102, 9.346], [1.673, 3.603, 9.53], [-4.146, 5.329, 9.666], [2.781, 6.35, 9.88], [-0.158, 2.248, 11.243], [1.572, 8.302, 11.271], [3.816, 4.31, 11.315], [-2.298, 6.436, 11.337], [0.743, 5.38, 11.376], [-1.334, 4.299, 12.721], [1.754, 3.354, 12.808], [-0.298, 7.331, 12.807], [-4.273, 5.342, 12.824], [2.764, 6.334, 12.849], [-2.283, 6.332, 14.509], [-3.3, 3.312, 14.497], [0.71, 5.328, 14.501], [-0.269, 2.327, 14.49], [3.764, 4.329, 14.515], [1.75, 3.322, 16.065], [-4.3, 5.344, 16.072], [-0.278, 7.34, 16.07], [-1.297, 4.314, 16.074], [2.751, 6.354, 16.073], [-2.298, 6.341, 17.616], [-3.321, 3.318, 17.628], [0.743, 5.317, 17.619], [-0.26, 2.314, 17.623], [3.753, 4.328, 17.625]]}, "structure_relaxed_in_r2scan": {"lattice_angstrom": [[5.035, 5.035, 0.0], [-5.035, 5.035, 0.0], [0.285, -2.028, 33.143]], "species": ["Ti", "Ti", "Ti", "Ti", "Ti", "Pd", "Pd", "Pd", "Pd", "Pd", "Ti", "Ti", "Ti", "Ti", "Ti", "O", "O", "O", "O", "O", "O", "O", "O", "C", "C", "C", "C", "C", "C", "C", "C", "C", "C", "C", "C", "C", "C", "C", "C", "C", "C", "C", "C", "C", "C", "C", "C", "C", "C", "C", "C", "C", "C", "C", "C", "C", "C", "C", "C", "C", "C", "C", "C", "C", "C", "C", "C", "C", "C", "C", "C", "C", "C", "C", "C", "C", "C", "C", "C", "C", "C", "C", "C", "C", "C", "C", "C", "C", "C", "C", "C", "C", "C", "C", "C", "C", "C", "C", "C", "C", "C", "C", "C", "C", "C", "C", "C", "C", "C", "C", "C", "C", "C", "C", "C", "C", "C", "C", "C", "C", "C", "C", "C", "C", "C", "C", "C", "C", "C", "C", "C", "C", "C", "C", "C", "C", "C", "C", "C", "C", "C", "C", "C", "C", "C", "C", "C", "C", "C", "C", "C", "C", "C", "C", "C", "C", "C", "C", "C", "C", "C", "C", "C", "C", "C", "C", "C", "O", "O", "O", "O", "O", "O", "O", "O", "Ti", "Ti", "Ti", "Ti", "Ti", "Pd", "Pd", "Pd", "Pd", "Pd", "Ti", "Ti", "Ti", "Ti", "Ti", "Ti", "Ti", "Ti", "Ti", "Ti", "Pd", "Pd", "Pd", "Pd", "Pd", "Ti", "Ti", "Ti", "Ti", "Ti"], "cartesian_positions_angstrom": [[-1.616, 6.404, -13.821], [4.407, 4.356, -13.854], [-2.574, 3.363, -13.853], [1.467, 5.319, -13.805], [0.392, 2.404, -13.728], [0.574, 7.328, -12.46], [-3.749, 5.283, -12.416], [-0.693, 4.593, -12.355], [2.586, 3.287, -12.393], [3.451, 6.469, -12.354], [-2.374, 3.505, -10.612], [-0.242, 8.867, -10.574], [-2.475, 6.406, -10.391], [-0.101, 1.346, -10.136], [0.147, 6.129, -10.125], [-3.785, 4.975, -9.335], [1.236, 7.646, -9.327], [-1.307, 4.999, -9.294], [3.823, 4.996, -9.257], [-1.19, 7.516, -9.247], [1.292, 5.028, -9.228], [-1.294, 2.567, -9.243], [1.279, 2.425, -9.221], [-3.78, 4.604, -7.966], [1.261, 4.583, -7.962], [1.256, 8.006, -7.972], [3.774, 4.586, -7.947], [1.262, 2.941, -7.948], [-1.266, 4.603, -7.947], [-1.255, 7.984, -7.93], [-1.262, 2.973, -7.938], [-0.002, 9.987, -7.132], [-0.002, 4.957, -7.131], [2.516, 4.949, -7.132], [-2.522, 4.964, -7.14], [2.517, 2.598, -7.127], [-2.522, 2.595, -7.139], [0.005, 7.633, -7.131], [-0.002, 2.599, -7.126], [2.52, 6.29, -6.321], [0.001, 6.295, -6.313], [-2.525, 6.3, -6.318], [0.005, 1.258, -6.317], [0.006, 8.811, -6.148], [-2.524, 3.777, -6.157], [2.521, 3.777, -6.147], [-0.003, 3.779, -6.15], [-1.266, 6.292, -5.392], [1.262, 6.294, -5.393], [3.782, 6.293, -5.394], [-3.776, 6.292, -5.382], [1.261, 8.81, -5.298], [-1.262, 3.776, -5.297], [3.779, 3.776, -5.295], [1.258, 3.78, -5.297], [1.259, 2.513, -4.45], [-1.258, 7.543, -4.451], [-1.26, 2.507, -4.452], [1.26, 5.045, -4.451], [3.777, 5.044, -4.451], [1.259, 7.543, -4.451], [-1.259, 5.044, -4.451], [-3.777, 5.039, -4.449], [0.0, 0.0, -3.561], [0.0, 2.518, -3.561], [-2.518, 2.518, -3.561], [-2.518, 5.036, -3.561], [2.518, 2.518, -3.561], [2.518, 5.036, -3.561], [0.0, 5.036, -3.561], [0.0, 7.553, -3.561], [0.0, 1.259, -2.67], [0.0, 3.777, -2.67], [-2.518, 3.777, -2.67], [-2.518, 6.294, -2.67], [2.518, 3.777, -2.67], [2.518, 6.294, -2.67], [0.0, 6.294, -2.67], [0.0, 8.812, -2.67], [-3.777, 3.777, -1.78], [1.259, 1.259, -1.78], [-1.259, 1.259, -1.78], [-1.259, 3.777, -1.78], [-1.259, 6.294, -1.78], [3.777, 3.777, -1.78], [1.259, 3.777, -1.78], [1.259, 6.294, -1.78], [-3.777, 5.036, -0.89], [1.259, 2.518, -0.89], [-1.259, 2.518, -0.89], [-1.259, 5.036, -0.89], [-1.259, 7.553, -0.89], [3.777, 5.036, -0.89], [1.259, 5.036, -0.89], [1.259, 7.553, -0.89], [-2.518, 2.518, 0.0], [-2.518, 5.036, 0.0], [0.0, 0.0, 0.0], [0.0, 2.518, 0.0], [0.0, 5.036, 0.0], [0.0, 7.553, 0.0], [2.518, 2.518, 0.0], [2.518, 5.036, 0.0], [-2.518, 3.777, 0.89], [-2.518, 6.294, 0.89], [0.0, 1.259, 0.89], [0.0, 3.777, 0.89], [0.0, 6.294, 0.89], [0.0, 8.812, 0.89], [2.518, 3.777, 0.89], [2.518, 6.294, 0.89], [-1.259, 1.259, 1.78], [-1.259, 3.777, 1.78], [-3.777, 3.777, 1.78], [1.259, 1.259, 1.78], [1.259, 3.777, 1.78], [1.259, 6.294, 1.78], [-1.259, 6.294, 1.78], [3.777, 3.777, 1.78], [-1.259, 2.518, 2.67], [-1.259, 5.036, 2.67], [-3.777, 5.036, 2.67], [1.259, 2.518, 2.67], [1.259, 5.036, 2.67], [1.259, 7.553, 2.67], [-1.259, 7.553, 2.67], [3.777, 5.036, 2.67], [0.0, 0.0, 3.561], [0.0, 2.518, 3.561], [-2.518, 2.518, 3.561], [-2.518, 5.036, 3.561], [2.518, 2.518, 3.561], [2.518, 5.036, 3.561], [0.0, 5.036, 3.561], [0.0, 7.553, 3.561], [0.003, 6.29, 4.405], [-2.529, 6.288, 4.409], [-0.002, 1.258, 4.421], [2.53, 6.291, 4.429], [-0.002, 8.813, 4.484], [-2.516, 3.779, 4.487], [2.517, 3.786, 4.485], [0.002, 3.785, 4.499], [-1.269, 6.286, 5.237], [1.269, 6.303, 5.272], [1.228, 1.257, 5.29], [-1.223, 1.257, 5.313], [3.76, 3.766, 5.395], [-3.763, 3.772, 5.4], [1.265, 3.802, 5.422], [-1.262, 3.794, 5.417], [-1.258, 7.47, 6.169], [-3.784, 5.073, 6.239], [1.265, 7.495, 6.235], [1.272, 2.478, 6.235], [-1.269, 5.133, 6.255], [3.767, 5.057, 6.27], [-1.243, 2.482, 6.259], [1.248, 5.142, 6.282], [-0.018, 7.159, 6.981], [-2.485, 7.136, 7.013], [-2.541, 5.486, 7.047], [2.54, 7.138, 7.074], [2.503, 5.486, 7.093], [-0.035, 5.618, 7.074], [-0.005, 0.031, 7.146], [0.041, 2.443, 7.137], [0.012, 1.236, 7.891], [0.14, 3.384, 8.087], [0.036, 9.244, 8.226], [-2.278, 7.57, 8.304], [-2.619, 5.078, 8.361], [-2.462, 2.521, 8.402], [2.457, 5.107, 8.424], [-0.156, 5.572, 8.507], [-0.34, 7.486, 9.062], [-1.26, 4.102, 9.36], [1.722, 3.578, 9.547], [-4.119, 5.316, 9.683], [2.789, 6.333, 9.922], [-0.044, 2.291, 11.164], [1.492, 8.319, 11.261], [3.804, 4.312, 11.309], [-2.248, 6.442, 11.339], [0.64, 5.429, 11.341], [-1.374, 4.299, 12.684], [1.743, 3.385, 12.804], [-0.319, 7.374, 12.844], [-4.319, 5.365, 12.837], [2.729, 6.372, 12.848], [-2.311, 6.348, 14.479], [-3.316, 3.342, 14.486], [0.681, 5.344, 14.479], [-0.297, 2.37, 14.465], [3.728, 4.363, 14.506], [1.726, 3.347, 16.047], [-4.334, 5.372, 16.053], [-0.297, 7.362, 16.061], [-1.318, 4.335, 16.074], [2.722, 6.386, 16.06], [-2.337, 6.362, 17.59], [-3.35, 3.366, 17.644], [0.718, 5.342, 17.621], [-0.289, 2.334, 17.619], [3.737, 4.365, 17.618]]}}], "run_times": ["structure search with the learned potential PET-MAD (205 atoms): 1,436 s on 16 vCPUs (Intel Xeon).", "r²SCAN relaxation in our DFT code (205 atoms): 513 s on 16 vCPUs (Intel Xeon).", "r²SCAN single point in our DFT code (205 atoms): 985 s on 16 vCPUs (AMD EPYC)."]}